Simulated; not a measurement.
{"formula": "C12H14N4", "space_group": "P-1", "property": "band gap under pressure", "method": {"name": "r²SCAN+rVV10, from cells of slightly less and more volume with the shape and atoms relaxed, at 0 K", "program": "dft", "known_error": "In our tests of r²SCAN on nine mostly stiff crystals without moments, the gap's dE/d ln V was on average 1.0 eV from the measured one and its dE/dP 7 meV per GPa, though a soft crystal's error per GPa can be many times that."}, "notes": ["Its molecules, chains or layers are only weakly bound to one another, so the modulus, and any slope per GPa, is rough.", "The remaining notes are on the crystal's structure and ground state.", "In a crystal of molecules, the gap in r²SCAN+rVV10 was typically 35 to 45% narrower than by G₀W₀ in our tests."], "values": {"gap_slope_with_pressure_meV_per_GPa": -119, "gap_slope_with_log_volume_eV": 1.98, "least_direct_gap_slope_with_log_volume_eV": 2.17, "hydrostatic_bulk_modulus_GPa": 16.7}, "structure": {"cell": {"a": 4.797, "b": 5.087, "c": 10.033, "alpha": 105.15, "beta": 93.02, "gamma": 93.26}, "sites": [["C", "2i", 0.0292, 0.3601, 0.1009], ["C", "2i", 0.1778, 0.7276, 0.0054], ["C", "2i", 0.2093, 0.5899, 0.108], ["C", "2i", 0.2409, 0.0542, 0.6313], ["C", "2i", 0.259, 0.34, 0.6035], ["C", "2i", 0.4281, 0.6873, 0.2211], ["H", "2i", 0.0485, 0.249, 0.1791], ["H", "2i", 0.0314, -0.0034, 0.6575], ["H", "2i", 0.0696, 0.4466, 0.6299], ["H", "2i", 0.2908, 0.8945, 0.5407], ["H", "2i", 0.2947, 0.3329, 0.496], ["H", "2i", 0.3172, 0.9041, 0.0089], ["H", "2i", 0.4929, 0.3144, 0.2647], ["N", "2i", 0.4457, 0.07, 0.748], ["N", "2i", 0.5003, 0.5228, 0.3036]], "relaxed_in": "r²SCAN+rVV10", "starting_structure": "a measured one from the Crystallography Open Database"}, "ground_state": {"method": "r²SCAN+rVV10", "program": "dft", "energy_above_hull_meV_per_atom": 167, "band_gap_eV": 2.35, "magnetic_order": "none"}, "notes_on_the_results": {"notes": ["With 2% less and more volume (steps of 0.02 in ln V), and the shape and atoms relaxed, the pressure changes by +0.36 and −0.30 GPa, which is a bulk modulus of 16.7 GPa. Each 1% of volume changes a by 0.44%, b by 0.17% and c by 0.41%, and the angles too.", "The r²SCAN+rVV10 gap changes by −40 meV when squeezed and by +39 meV when stretched, so dE/d ln V is 1.98 eV and dE/dP is −118.7 meV per GPa.", "The least direct gap changes by −44 meV when squeezed and by +42 meV when stretched, so its dE/d ln V is 2.17 eV and its dE/dP is −130.1 meV per GPa."]}, "run_times": {"this_property": ["r²SCAN+rVV10 relaxation in a fixed cell, 11 runs (30 atoms, 168 k-points): from 8 s (1 step) to 28 s (8 steps) on 16 vCPUs (AMD EPYC), summing to 3.4 min.", "r²SCAN+rVV10 single point with band energies, 3 runs (30 atoms, 50 k-points, bands at 96 k-points): 6 to 7 s each on 16 vCPUs (AMD EPYC), summing to 20 s.", "Together these used 59 vCPU-minutes."]}}